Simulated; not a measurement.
{"formula": "Tl2AgCuI4", "space_group": "I-42m", "property": "refractive index and optical absorption", "method": {"name": "r²SCAN+rVV10 by independent particles, moved to HSE06's gap, without excitons, local fields, phonons or spin–orbit coupling", "program": "dft", "known_error": "In our tests on 54 crystals with direct gaps over 1.2 eV, it missed the refractive index measured below the gap by 3% on average, while Abbe numbers were about a quarter too high, and absorption near the edge was often only half the measured."}, "notes": ["If p, d or f levels of Tl and I form a band edge, spin–orbit coupling mixes them, which can brighten a weak or forbidden transition, though not one that parity forbids.", "The onsets share the error of HSE06's gap. In our tests on ten halides of Tl or Pb, HSE06 without spin–orbit coupling missed the measured gap by 0.3 eV on average, either way.", "In our tests on five halides of Tl or Pb, HSE06's gap with the coupling was 0.4 to 1.0 eV narrower than the measured one.", "Coordinates of k are in the reciprocal axes of the conventional cell.", "The remaining notes are on the crystal's structure and ground state.", "r²SCAN binds monovalent Cu in halides too weakly against divalent Cu and the metal, by 0.3 to 0.5 eV for each Cu atom in our tests against measurement. So it makes the real CuCl, CuBr and CuI unstable, and halides with less Cu too stable.", "r²SCAN+rVV10 puts Cu's and Ag's filled d levels too high, so such a compound's gap is typically 1 to 2 eV too narrow, and can close.", "With spin–orbit coupling a gap in r²SCAN+rVV10 is usually too narrow, so it needn't be nearer the real one than the gap without."], "caution": "Some of these results are doubtful; see the notes after them.", "structure": {"cell": {"a": 8.273, "c": 7.448}, "sites": [["Tl", "4c", 0, 0.5, 0], ["Ag", "2a", 0, 0, 0], ["Cu", "2b", 0, 0, 0.5], ["I", "8i", 0.1731, 0.1731, 0.2713]], "relaxed_in": "r²SCAN+rVV10", "starting_structure": "a calculated one from the Alexandria database"}, "values": {"refractive_index_at_long_wavelengths": 2.51, "electronic_permittivity": 6.32, "refractive_index_at_589_nm": 2.76, "refractive_index_at_589_nm_by_polarisation": {"across c": 2.73, "along c": 2.8}, "birefringence_at_long_wavelengths": 0.065, "birefringence_at_589_nm": 0.065, "abbe_number": null, "onset_of_direct_absorption_at_1_per_μm_eV": 2.15, "onset_above_band_gap_eV": 0.35, "onset_of_direct_absorption_at_10_per_μm_eV": 3.24, "direct_absorption_at_589_nm_per_μm": 0.82, "efficiency_of_an_ideal_solar_cell_0.5_μm_thick_by_direct_absorption_percent": 17.4}, "ground_state": {"method": "r²SCAN+rVV10", "program": "dft", "energy_above_hull_meV_per_atom": 21, "magnetic_order": "none"}, "notes_on_the_results": {"notes": ["Every transition is moved up by 0.44 eV, which makes the least direct gap 1.80 eV, as in HSE06. That is also its band gap.", "The transition across r²SCAN+rVV10's least direct gap, at a point near k = (0.94, 0.06, 0), is weak: its Kane energy 2|p|²/m is 0.02 eV, as a mean over polarisations (0.03 across c and 0.00 along c). The first transition at that point whose mean Kane energy is 1 eV or more lies 1.92 eV higher.", "Direct absorption that is under 1 per μm, but can still matter in a thick piece, begins at the least direct gap of 1.80 eV.", "The polarisations' onsets lie close together: their spread, from where one reaches 1 per μm to where all do, is 0.05 eV.", "Up to 9 eV, the mean ε₂, smoothed by 0.1 eV, has a peak of 9.1 at 5.2 eV.", "Light of 589 nm lies above the direct gap, so the index there is the real part of a complex one, which we haven't tested and which can change fast with the wavelength. The mean index rises by 0.1593 from 656 to 486 nm, for an Abbe number of 11.0, which doesn't count, since the crystal absorbs at or near those wavelengths.", "Sunlight (AM1.5G) offers 19.7 mA/cm² above the band gap of 1.80 eV, of which a film 500 nm thick on a mirror, with no reflection at its front, absorbs 12.7. With only the radiative loss of a perfect absorber with that gap, a film's efficiency would be 17.4%.", "Spin–orbit coupling, which is left out, narrows the least direct gap by 0.28 eV, and may move the onsets by as much. The absorption at 589 nm could then be much stronger."]}, "run_times": {"this_property": ["HSE06 single point with band energies (8 atoms, 4×4×4 k-mesh, bands at 1 k-point): 31 s on 16 vCPUs (Intel Xeon).", "r²SCAN+rVV10 single point with independent-particle optics (8 atoms, 4×4×4 k-mesh, 111 bands, k·p interpolation between the k-points): 52 s on 4 vCPUs (Intel Xeon).", "r²SCAN+rVV10 single point with independent-particle optics (8 atoms, 4×4×4 k-mesh, 1 k-point for the optics, 14 empty bands): 30 s on 4 vCPUs (Intel Xeon).", "Together these used 14 vCPU-minutes."]}}